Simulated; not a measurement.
{"formula": "RuZnSn", "space_group": "I4/mmm", "property": "Bader charges", "method": {"name": "r²SCAN, with Bader's analysis of the density", "program": "our DFT code", "known_error": "In our tests on over 100 crystals, our DFT code's and VASP's mean charges of an element differed by 0.01 e in the median, and by about 0.3 e at most, in perchlorates, where our DFT code's match a calculation with all the electrons."}, "notes": ["A Bader charge is not an oxidation state: in a salt it's usually smaller, and in an alloy it also counts how the atoms share the space.", "Our own script averages the atoms' charges, and gives any maximum of the density on a bond between two like atoms of a non-metal or metalloid to those atoms.", "Electrons between the atoms, as in an electride, count as an atom's unless the density has a maximum there.", "The values leave out spin–orbit coupling.", "The remaining notes are on the crystal's structure and ground state.", "The magnetic orders were compared without spin–orbit coupling, which is strong on Ru, and can change which is lowest."], "caution": "The crystal's structure or ground state is in some doubt; see the notes after the results.", "values": {"mean_charges_e": {"Ru": -0.66, "Zn": 0.19, "Sn": 0.47}, "mean_basin_volumes_Å3": {"Ru": 18.4, "Zn": 12.8, "Sn": 18.8}}, "structure": {"cell": {"a": 3.705, "c": 14.558}, "sites": [["Ru", "4e", 0, 0, 0.1222], ["Zn", "4c", 0, 0.5, 0], ["Sn", "4e", 0, 0, 0.3137]], "relaxed_in": "r²SCAN", "starting_structure": "a calculated one from the Alexandria database"}, "ground_state": {"method": "r²SCAN", "program": "our DFT code", "energy_above_hull_meV_per_atom": 61, "magnetic_order": "antiferromagnetic", "kind_of_order_is_decided_in_this_method": false}, "notes_on_the_results": {"notes": ["The remaining notes are on the crystal's structure and ground state.", "The magnetic order is undecided, since the lowest states are too close to rank with confidence. Only some starts reach its moments, and DFT often gives such a metal moments that the real one lacks, so this one's may not be real."]}, "run_times": {"this_property": ["Our DFT code, r²SCAN single point with Bader charges (12 atoms, 512 k-points, spin-polarised): 37 s on 16 vCPUs (AMD EPYC)."]}}